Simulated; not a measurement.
{"formula": "FeCO3", "space_group": "R-3c", "property": "the elastic constants, and the bulk, shear and Young's moduli, in a hybrid", "method": {"name": "small strains in a hybrid, starting from the crystal as relaxed in r²SCAN0", "program": "dft", "run_in": "r²SCAN0", "as_run": ["The DFT code strained the relaxed crystal in r²SCAN0. Its stresses aren't corrected for its coarse k-mesh, since we make no such correction for a magnetic insulator."], "by_quantity": ["bulk modulus: r²SCAN0, Hill's mean"], "in_general": "The crystal is strained slightly along each independent direction, in the hybrid that relaxed it and its own magnetic order. Each cell's atoms are relaxed on a coarse k-mesh, and r²SCAN's change of stress on a fine one corrects for that, except in a magnetic or correlated insulator, or where a strain nearly closes r²SCAN's gap. The moduli are Hill's means at 0 K. The DFT code relaxes the crystal and each strained cell's atoms, and gives the stresses. Our own scripts combine them and fit the constants."}, "notes": ["The DFT code strained the relaxed crystal in r²SCAN0. Its stresses aren't corrected for its coarse k-mesh, since we make no such correction for a magnetic insulator."], "structure": {"cell": {"a": 4.667, "c": 15.294}, "sites": [["Fe", "6b", 0, 0, 0], ["C", "6a", 0, 0, 0.25], ["O", "18e", 0.2731, 0, 0.25]], "relaxed_in": "r²SCAN0", "starting_structure": "a measured one from the Crystallography Open Database"}, "values": {"bulk_modulus_in_GPa": 130, "shear_modulus_in_GPa": 49, "Young's_modulus_in_GPa": 130}, "notes_on_the_results": {"notes": ["Elastic constants in GPa (atoms relaxed under strains of about 1%, x along a and y in the plane of a and b, averaged over magnetic domains): C₁₁ = 238, C₁₂ = 125, C₁₃ = 85.3, C₃₃ = 152, C₄₄ = 41.9, C₁₄ = 10.0.", "A polycrystal, by Hill's mean: bulk modulus 130 GPa, shear modulus 48.6 GPa, Young's modulus 130 GPa, Poisson's ratio 0.33."]}, "run_times": {"this_calculation": ["r²SCAN0 relaxation in a fixed cell for the elastic constants, 9 runs (20 atoms, 36 k-points, spin-polarised): from 10 min (3 steps) to 2.9 h (8 steps) on 16 vCPUs, summing to 9.5 h."]}}